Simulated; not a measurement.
{"material": "amorphous SiO₂/largely crystalline HfO₂ with an oxide layer of 75% Eu and 25% U", "family": "dipole layers between amorphous silica and largely crystalline hafnia", "design": {"dopant": "Eu", "codopant": "U", "share": 25}, "added_cations_1e14_per_cm2": {"Eu": 5.44, "U": 1.81}, "method": "Learned potentials made this structure. NEP89 quenched the two films, and PET-MAD relaxed them, and then, with every mass set to 25 u, melted the middle of the stack at 5000 K, held it at 3200 K for 4.5 ps, cooled it to 1400 K in 9 ps and then to 100 K, and relaxed it. r²SCAN in VASP at 420 eV (PAW, Γ point, dipole correction) then relaxed it for up to 12 steps, towards 0.12 eV/Å. Atoms tagged 0 stayed where the potentials put them, and those tagged 2 moved as one body. A threshold shift is the vacuum step of a blank, which is the same stack with a layer of HfO₂, less this stack's. The learned potential is poor for open 4f shells, so it melted Y in place of Eu, and only the DFT relaxation tells the two apart. There Eu is trivalent, with its 4f electrons held in the core, so their levels are left out of the gap. Our DFT code has no PAW file of Eu, Gd or Yb with 4f in the core, so VASP calculated these cells. The undoped ones are our DFT code's.", "check_against_measurements": "This method missed its check: for six elements, differences between mean shifts were 0.32 V off, where 0.25 was allowed and predicting no change gives 0.44. That supports a large change's direction, and not its size. The other quantities are unchecked. No measured shift was compared for Eu. No measured shift was compared for U.", "limits": "There is no silicon channel, gate metal or fixed charge, and the layer was put at the interface by hand. The potentials have no explicit long-range electrostatics. PET-MAD's energies favour large dipoles more than r²SCAN's do, so it probably exaggerates differences between layers. The slab's free faces can set its gap. The melt's height is fixed by an assumed volume for each oxide, which the added thickness mostly repeats.", "note": "This is one small glass. Its step scatters from glass to glass by 0.6 to 1.2 V, depending on the layer, so only the mean of many is a prediction. A state's shares are of its weight inside VASP's PAW spheres, and another division would give other shares.", "zero_of_the_shifts": "The blank only adds HfO₂ to HfO₂, which should shift nothing, yet its vacuum step lies 0.26 ± 0.05 V from that of the stack with no layer, for an unknown cause. So the zero of these shifts is unsure by about that much, and those from the blank were mostly more negative than the measured ones.", "threshold_shift_of_all_cells_V": {"mean": -0.337, "standard_error": 0.071, "cells": 123, "mean_from_the_stack_with_no_layer": -0.099}, "r2SCAN": {"vacuum_step_hafnia_less_silica_eV": -0.357, "slab_gap_eV": 1.239, "highest_filled_state_shares": {"O": 0.94, "Si": 0.0, "Hf": 0.06, "Eu": 0.0, "U": 0.0}, "lowest_empty_state_shares": {"O": 0.04, "Si": 0.0, "Hf": 0.01, "Eu": 0.0, "U": 0.95}, "threshold_shift_V": -1.504, "largest_force_left_eV_per_angstrom": 0.279, "dopants": {"Eu": {"effective_coordination_number": 4.99, "oxygen_bond_angstrom": 2.284, "share_of_its_oxygens_on_Si": 0.5, "share_of_its_oxygens_on_Hf": 0.5}, "U": {"effective_coordination_number": 4.52, "oxygen_bond_angstrom": 2.02, "share_of_its_oxygens_on_Si": 0.36, "share_of_its_oxygens_on_Hf": 0.55}}, "Si_O_Si_bridges": 38, "oxygens_on_one_Si": 20, "O_O_bonds": 0}, "structure_from_the_learned_potentials": {"cell_angstrom": [10.5, 10.5, 30.0], "elements": "O O O O Si O Si O O O O O Si O O Si Si Si O Si Si O O O Si O Si O O Si O O O Si O O O O O Si Si O O Si O O O O O Si Si O O O O O O Si Si O Si O O O Si Si O O Si O O Si O Hf Hf O O O O O O O O O O O O Hf O O Hf Hf O O O Hf Hf O O Hf O Hf Hf O Hf Hf Hf Hf O O Hf O Hf O O O O O O O O O O Hf O O O O Hf Hf Hf Hf O O O O Hf O Hf O O Hf O O O O O Eu U Eu O O O Eu O Eu U O Eu O O Eu O O O O O", "tags": "01001111001000010100011011110001001000001110110010001011111100011010110121211222221112211222122211121112112111222212111121112122211212222221211111111111111111111111111", "positions_angstrom": [[7.958, 3.794, 7.829], [6.443, 9.033, 10.216], [5.118, 6.359, 5.529], [9.864, 5.05, 6.278], [3.135, 9.198, 9.795], [0.676, 3.286, 9.957], [4.443, 3.882, 10.456], [7.891, 9.949, 12.355], [9.252, 0.925, 7.98], [0.346, 1.408, 5.847], [4.215, 2.741, 11.553], [6.62, 9.999, 7.842], [1.799, 3.466, 8.791], [5.679, 4.941, 7.617], [5.818, 0.955, 5.67], [6.032, 7.39, 15.558], [1.825, 1.175, 6.524], [5.596, 2.01, 17.013], [1.164, 7.209, 6.735], [4.845, 2.131, 6.22], [5.746, 4.946, 5.985], [6.021, 3.744, 9.88], [5.634, 0.524, 11.711], [1.703, 10.051, 6.53], [0.903, 10.367, 11.483], [3.842, 0.909, 13.438], [7.522, 6.585, 11.929], [7.658, 5.032, 12.333], [5.318, 7.782, 7.858], [0.31, 5.913, 7.309], [3.46, 8.271, 6.184], [4.226, 5.338, 11.124], [8.858, 8.914, 9.009], [5.643, 9.071, 8.792], [3.885, 7.848, 10.329], [2.117, 8.838, 8.609], [7.311, 4.863, 5.52], [4.976, 3.59, 5.468], [1.847, 2.175, 7.813], [2.095, 8.552, 7.01], [9.343, 7.476, 9.607], [6.601, 5.901, 15.337], [7.908, 0.712, 10.131], [9.296, 1.217, 6.35], [8.529, 7.462, 12.882], [3.332, 3.721, 9.293], [4.357, 10.012, 9.109], [9.771, 6.56, 8.335], [8.152, 6.62, 10.371], [6.4, 3.652, 8.301], [5.002, 7.804, 6.258], [8.697, 2.614, 5.774], [0.024, 7.601, 10.705], [8.28, 0.032, 5.801], [10.468, 10.498, 10.184], [0.603, 1.155, 12.388], [5.953, 7.095, 11.976], [9.121, 0.003, 9.288], [6.952, 10.318, 11.113], [9.873, 8.584, 14.796], [6.719, 10.214, 6.205], [3.318, 1.574, 5.947], [5.481, 2.404, 7.73], [6.724, 7.852, 16.98], [10.208, 1.885, 13.54], [8.514, 4.124, 6.332], [2.425, 10.099, 10.938], [6.064, 8.851, 5.581], [4.957, 1.752, 12.614], [6.969, 2.601, 16.358], [1.253, 4.799, 8.042], [4.366, 6.874, 11.568], [6.352, 2.3, 22.708], [3.297, 9.048, 16.976], [7.817, 2.298, 24.101], [8.886, 5.25, 19.113], [10.137, 9.434, 18.621], [1.099, 5.8, 22.711], [1.099, 9.305, 22.708], [1.102, 2.304, 22.718], [9.075, 9.314, 22.51], [3.863, 7.554, 24.467], [6.171, 1.055, 18.226], [7.669, 10.418, 19.885], [2.89, 5.416, 19.483], [6.669, 4.046, 24.53], [3.826, 9.315, 22.511], [9.208, 9.208, 20.381], [9.365, 7.019, 17.122], [3.861, 4.052, 24.478], [5.239, 7.549, 23.001], [7.821, 5.797, 24.1], [8.021, 10.182, 16.512], [1.424, 7.553, 24.52], [9.077, 2.301, 22.519], [5.233, 0.551, 23.0], [5.775, 2.247, 19.936], [2.581, 3.395, 16.294], [1.663, 8.037, 17.233], [10.483, 0.553, 23.003], [5.028, 0.595, 20.825], [10.431, 8.789, 16.722], [4.015, 9.44, 20.371], [6.674, 7.548, 24.526], [2.657, 3.714, 18.229], [6.897, 9.616, 18.233], [7.822, 9.302, 24.097], [1.067, 0.539, 18.682], [4.883, 7.649, 20.866], [10.297, 0.555, 20.765], [2.571, 5.8, 24.097], [6.348, 9.3, 22.711], [2.57, 2.302, 24.105], [9.109, 4.052, 24.474], [10.486, 3.948, 20.87], [1.417, 0.55, 24.529], [2.241, 9.697, 19.744], [7.554, 2.881, 20.075], [0.976, 4.771, 17.857], [9.702, 1.887, 18.392], [9.108, 0.55, 24.475], [1.84, 2.302, 19.234], [2.663, 0.385, 17.454], [4.595, 5.758, 20.318], [6.666, 0.551, 24.526], [0.151, 5.365, 12.148], [3.859, 0.553, 24.474], [1.421, 4.054, 24.532], [10.486, 7.553, 22.998], [9.403, 2.391, 20.34], [8.982, 1.614, 16.529], [10.485, 4.05, 23.006], [10.368, 7.588, 20.85], [9.076, 5.803, 22.514], [9.113, 7.554, 24.467], [3.829, 5.798, 22.514], [2.57, 9.305, 24.095], [3.826, 2.305, 22.519], [5.233, 4.047, 23.005], [5.095, 3.933, 20.855], [6.35, 5.796, 22.715], [8.263, 9.484, 14.22], [5.973, 5.784, 18.827], [4.854, 9.149, 18.485], [0.83, 6.337, 14.489], [6.441, 8.593, 14.487], [0.735, 9.172, 12.595], [9.446, 4.005, 11.023], [7.746, 6.251, 17.989], [0.48, 5.755, 19.814], [9.197, 2.94, 12.855], [2.729, 9.622, 15.14], [0.845, 2.531, 14.483], [2.608, 1.347, 15.339], [6.034, 2.562, 13.462], [0.692, 4.447, 15.725], [0.352, 7.172, 12.796], [7.852, 8.01, 19.26], [7.42, 3.906, 14.324], [4.794, 3.02, 18.146], [3.432, 7.393, 12.771], [4.229, 9.182, 13.757], [4.461, 7.764, 15.726], [9.185, 0.909, 14.433], [4.716, 1.205, 15.988], [9.222, 3.502, 15.759], [0.254, 0.381, 16.605]]}, "structure_after_r2SCAN": {"cell_angstrom": [10.5, 10.5, 30.0], "elements": "O O O O Si O Si O O O O O Si O O Si Si Si O Si Si O O O Si O Si O O Si O O O Si O O O O O Si Si O O Si O O O O O Si Si O O O O O O Si Si O Si O O O Si Si O O Si O O Si O Hf Hf O O O O O O O O O O O O Hf O O Hf Hf O O O Hf Hf O O Hf O Hf Hf O Hf Hf Hf Hf O O Hf O Hf O O O O O O O O O O Hf O O O O Hf Hf Hf Hf O O O O Hf O Hf O O Hf O O O O O Eu U Eu O O O Eu O Eu U O Eu O O Eu O O O O O", "tags": "01001111001000010100011011110001001000001110110010001011111100011010110121211222221112211222122211121112112111222212111121112122211212222221211111111111111111111111111", "positions_angstrom": [[7.958, 3.794, 7.829], [6.461, 9.02, 10.204], [5.118, 6.359, 5.529], [9.864, 5.05, 6.278], [3.158, 9.156, 9.788], [0.691, 3.278, 9.956], [4.441, 3.845, 10.446], [7.708, 9.882, 12.471], [9.252, 0.925, 7.98], [0.346, 1.408, 5.847], [4.162, 2.733, 11.561], [6.62, 9.999, 7.842], [1.799, 3.466, 8.791], [5.679, 4.941, 7.617], [5.818, 0.955, 5.67], [6.268, 7.111, 15.58], [1.825, 1.175, 6.524], [5.806, 1.566, 16.912], [1.164, 7.209, 6.735], [4.845, 2.131, 6.22], [5.746, 4.946, 5.985], [6.023, 3.706, 9.88], [5.631, 0.587, 11.535], [1.703, 10.051, 6.53], [0.926, 10.331, 11.428], [3.88, 0.756, 13.361], [7.551, 6.54, 11.924], [7.655, 4.985, 12.321], [5.318, 7.782, 7.858], [0.31, 5.913, 7.309], [3.46, 8.271, 6.184], [4.274, 5.313, 11.088], [8.858, 8.914, 9.009], [5.643, 9.071, 8.792], [3.94, 7.807, 10.274], [2.117, 8.838, 8.609], [7.311, 4.863, 5.52], [4.976, 3.59, 5.468], [1.847, 2.175, 7.813], [2.095, 8.552, 7.01], [9.355, 7.469, 9.611], [6.849, 5.622, 15.394], [8.012, 0.672, 10.215], [9.296, 1.217, 6.35], [8.618, 7.415, 12.83], [3.336, 3.713, 9.275], [4.357, 10.012, 9.109], [9.771, 6.56, 8.335], [8.154, 6.617, 10.361], [6.4, 3.652, 8.301], [5.002, 7.804, 6.258], [8.697, 2.614, 5.774], [0.073, 7.564, 10.679], [8.28, 0.032, 5.801], [10.566, 10.474, 10.079], [0.666, 1.178, 12.25], [5.98, 7.083, 11.986], [9.167, -0.012, 9.281], [6.959, 10.295, 11.12], [10.042, 8.326, 14.729], [6.719, 10.214, 6.205], [3.318, 1.574, 5.947], [5.481, 2.404, 7.73], [7.015, 7.552, 16.972], [10.315, 1.779, 13.498], [8.514, 4.124, 6.332], [2.449, 9.984, 10.974], [6.064, 8.851, 5.581], [4.931, 1.686, 12.548], [7.166, 2.185, 16.25], [1.253, 4.799, 8.042], [4.399, 6.842, 11.528], [6.602, 1.855, 22.607], [3.549, 8.727, 16.944], [8.067, 1.852, 23.999], [9.167, 4.905, 19.037], [10.404, 9.069, 18.51], [1.349, 5.355, 22.61], [1.349, 8.86, 22.606], [1.352, 1.858, 22.616], [9.325, 8.868, 22.409], [4.113, 7.109, 24.365], [6.423, 0.665, 18.147], [7.996, 10.07, 19.81], [3.236, 5.005, 19.394], [6.919, 3.6, 24.429], [4.076, 8.869, 22.41], [9.508, 8.808, 20.295], [9.684, 6.65, 16.994], [4.111, 3.607, 24.376], [5.489, 7.103, 22.9], [8.071, 5.352, 23.998], [8.26, 9.886, 16.419], [1.674, 7.108, 24.418], [9.327, 1.856, 22.417], [5.483, 0.105, 22.899], [5.992, 1.829, 19.854], [2.82, 3.118, 16.211], [1.925, 7.694, 17.151], [10.733, 0.108, 22.901], [5.305, 0.148, 20.729], [10.717, 8.464, 16.636], [4.272, 9.015, 20.305], [6.924, 7.103, 24.425], [2.93, 3.353, 18.145], [7.167, 9.279, 18.183], [8.072, 8.857, 23.995], [1.318, 0.193, 18.651], [5.146, 7.224, 20.78], [10.581, 0.126, 20.674], [2.821, 5.355, 23.995], [6.598, 8.854, 22.61], [2.82, 1.856, 24.004], [9.359, 3.607, 24.372], [10.674, 3.453, 20.796], [1.667, 0.105, 24.428], [2.515, 9.32, 19.653], [7.756, 2.494, 19.937], [1.244, 4.416, 17.848], [9.956, 1.494, 18.344], [9.358, 0.104, 24.374], [2.108, 1.946, 19.151], [2.888, 0.034, 17.413], [4.918, 5.337, 20.249], [6.916, 0.105, 24.424], [0.071, 5.363, 12.178], [4.109, 0.108, 24.372], [1.671, 3.609, 24.43], [10.736, 7.108, 22.897], [9.563, 1.924, 20.288], [9.219, 1.339, 16.491], [10.735, 3.605, 22.904], [10.642, 7.208, 20.782], [9.326, 5.358, 22.413], [9.363, 7.109, 24.366], [4.079, 5.353, 22.413], [2.82, 8.86, 23.994], [4.076, 1.86, 22.418], [5.483, 3.602, 22.904], [5.36, 3.506, 20.774], [6.6, 5.351, 22.613], [8.429, 9.3, 14.224], [6.297, 5.392, 18.77], [5.127, 8.804, 18.426], [1.075, 6.247, 14.375], [6.686, 8.31, 14.533], [0.569, 9.21, 12.567], [9.393, 3.926, 10.996], [8.055, 5.907, 17.905], [0.816, 5.314, 19.872], [9.261, 2.852, 12.892], [2.936, 9.267, 15.108], [0.964, 2.368, 14.45], [2.669, 1.03, 15.317], [6.008, 2.459, 13.432], [0.914, 4.307, 15.7], [0.44, 7.154, 12.797], [8.153, 7.626, 19.174], [7.533, 3.671, 14.341], [5.01, 2.585, 18.034], [3.448, 7.365, 12.716], [4.534, 9.052, 13.741], [4.702, 7.437, 15.743], [9.369, 0.722, 14.368], [4.937, 0.693, 15.912], [9.418, 3.26, 15.854], [0.504, 0.077, 16.498]]}, "run_times": ["melt and quench of 2 cells with the learned potential PET-MAD, 64 runs (167 atoms): 3,577 to 6,317 s each on 4 vCPUs (AMD EPYC, Intel Xeon).", "r²SCAN relaxation in VASP, 128 runs (167 atoms): 1,064 to 16,756 s each on 16 vCPUs (AMD EPYC, Intel Xeon).", "HSE06 single point in VASP, 4 runs (167 atoms): 1,799 to 2,546 s each on 16 vCPUs (AMD EPYC)."]}